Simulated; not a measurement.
{"formula": "Zr2TiCo4As4", "space_group": "Pm", "property": "altermagnetism and spin splitting", "method": {"name": "r²SCAN", "program": "dft", "known_error": "Its classing of a given order agreed with a second analysis for all 137 antiferromagnets in our tests, so it is as sure as the calculated order and structure."}, "notes": ["The remaining notes are on the crystal's structure and ground state.", "r²SCAN puts the magnetic metals Cr, Fe and Co too low in energy beside many of their compounds, so one that has been made can seem unstable, most of all where that element is among its competing phases.", "r²SCAN can give a metal moments that are too large, or that the real one lacks, and can choose the wrong order."], "caution": "The crystal's structure or ground state is in some doubt; see the notes after the results.", "structure": {"cell": {"a": 6.236, "b": 3.833, "c": 7.087, "beta": 91.51}, "sites": [["Zr", "1a", 0, 0, 0], ["Zr", "1b", 0.043, 0.5, 0.6143], ["Ti", "1a", 0.5103, 0, 0.1348], ["Co", "1a", 0.3741, 0, 0.7606], ["Co", "1a", 0.8985, 0, 0.3683], ["Co", "1b", 0.1767, 0.5, 0.2514], ["Co", "1b", 0.6832, 0.5, 0.8699], ["As", "1a", 0.2849, 0, 0.431], ["As", "1a", 0.733, 0, 0.675], ["As", "1b", 0.3097, 0.5, 0.9384], ["As", "1b", 0.7839, 0.5, 0.2114]], "relaxed_in": "r²SCAN", "starting_structure": "a calculated one from the Open Quantum Materials Database"}, "values": {"is_altermagnet": false, "largest_spin_moment_within_a_sphere_μB": 1.16}, "ground_state": {"method": "r²SCAN", "program": "dft", "energy_above_hull_meV_per_atom": 99, "magnetic_order": "antiferromagnetic", "kind_of_order_is_decided_in_this_method": false}, "notes_on_the_results": {"notes": ["In the calculated order, spins are parallel out to 3.83 Å, and opposed in all of the Co1–Co2 pairs at 4.01 Å and in none of the Co3–Co4 pairs at 4.04 Å. An element's sites are numbered as they come in the structure. The real crystal's pattern can be another.", "It isn't an altermagnet, since a translation takes one spin's atoms to the other's, which makes the two spins' bands the same at every k-point. None of the orders that were searched is one.", "The remaining notes are on the crystal's structure and ground state.", "The magnetic order is undecided, since the lowest states are too close to rank with confidence."]}}